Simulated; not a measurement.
{"formula": "Y2MgSe4", "space_group": "Fd-3m", "property": "point defect", "of": {"defect": "interstitial Y"}, "method": {"name": "HSE06 supercell at one k-point, with the atoms held where r²SCAN+rVV10 left them after a search in PBEsol, and corrected for its size", "program": "VASP 6.6.1, with our DFT code for the band gap and the permittivities, and pydefect 0.10.1 for the correction", "known_error": "This sort of defect wasn't checked systematically, but donors' levels deeper than 0.1 eV were 0.3 eV from measured ones on average, and anion vacancies' 0.5 eV."}, "notes": ["Charges from +3 to +1 were calculated, in a supercell of 56 atoms whose images lie 11.6 Å apart. There, at one mean-value k-point, away from Γ, VASP relaxed eleven defect structures with PBEsol, and then, with r²SCAN+rVV10, the best at each charge that the defect held. A relaxation stops, often at its first step in the second functional, once it is predicted to gain under 4 meV more in the first or 8 meV in the second, and that gain is counted. One that runs out of steps may have up to 50 meV left. The size correction (after Kumagai and Oba) uses a static permittivity of 12.1.", "A shallow level's depth isn't the hybrid's own, since the model takes its mass and permittivity from the study in r²SCAN.", "The remaining notes are on the crystal's structure and ground state.", "The gap in r²SCAN+rVV10 is typically 20 to 30% too narrow, by our tests."], "caution": "Some of these results are doubtful; see the notes after them.", "structure": {"origin_choice": 2, "cell": {"a": 11.588}, "sites": [["Y", "16c", 0, 0, 0], ["Mg", "8b", 0.375, 0.375, 0.375], ["Se", "32e", 0.2459, 0.2459, 0.2459]], "relaxed_in": "r²SCAN+rVV10", "starting_structure": "a calculated one from the Materials Project"}, "values": {"host_band_gap_eV": 2.17, "stable_charges": [3, 2, 1, 0], "further_charges_may_be_stable": true, "transition_levels": [{"charges": "+3/+2", "above_valence_band_eV": 1.67, "below_conduction_band_eV": 0.5}, {"charges": "+2/+1", "above_valence_band_eV": 2.11, "below_conduction_band_eV": 0.05}, {"charges": "+1/0", "above_valence_band_eV": 2.13, "below_conduction_band_eV": 0.04, "kind": "shallow donor"}]}, "ground_state": {"method": "r²SCAN+rVV10", "program": "our DFT code", "energy_above_hull_meV_per_atom": 7, "magnetic_order": "none"}, "notes_on_the_results": {"notes": ["VASP then ran HSE06 on three of the defect's structures and on the perfect cell, with the atoms held. Those are the states that were stable in r²SCAN or might become so, and the hybrid hasn't tested any other charge. The valence-band top is the perfect cell's highest level, moved by r²SCAN's step from its k-point to the true top, and the gap of 2.2 eV is HSE06's by our DFT code.", "As the Fermi level rises through the gap, the defect's charge goes from +3 to +2, then +1, then 0. (+3/+2) lies 1.67 eV above the valence-band top and 0.50 eV below the conduction-band bottom. (+2/+1) lies 2.11 eV above the valence-band top and 0.05 eV below the conduction-band bottom. (+1/0) is shallow: no supercell had that charge, and a hydrogen-like model with a calculated band mass of 0.39 free-electron masses binds it by roughly 0.036 eV. No negative state was found to be stable in the gap.", "Counting from the valence-band top, the study from r²SCAN+rVV10's energies, in the same gap, has (+3/+2) at 1.60 eV; (+2/+1) at 2.07 eV; (+1/0) shallow, about 0.036 eV from the conduction-band bottom by a hydrogen-like model.", "At a charge of +3, it has 6 Se at 2.75 to 3.04 Å and 1 Mg at 3.24 Å, and one Mg atom has moved 2.2 Å away from it. At a charge of +2, with one unpaired electron, it has 6 Se at 2.77 to 3.02 Å and 1 Mg at 3.17 Å, and one Mg atom has moved 2.2 Å away from it. At a charge of +1, it has 6 Se at 2.90 Å and 2 Mg at 2.96 Å.", "No run was made at a charge of 0, so a deeper state there isn't ruled out. No run was made at a negative charge, since the search stops where PBEsol shows no level of the defect's own for more electrons, so such a state isn't ruled out.", "Each charge's spin was chosen at a k-point that splits degenerate levels, and in PBEsol unless another came close there, so a higher one may be the true one. Only its likeliest places were calculated, so a lower one may have been missed. At a charge of +3 and +2 it has pushed one Mg so far that it may have taken that atom's site, and left that atom as the interstitial. The two may then cost less apart. Only the nearest neighbours are listed, so longer bonds may be left out.", "In r²SCAN another spin lay about as low at a charge of +1. The hybrid wasn't run with that spin, so such a charge may be more stable than it seems here."]}, "run_times": {"this_property": ["Our DFT code, r²SCAN single point, 2 runs (14 atoms): 11 s (3×3×3 k-mesh) and 12 s (5×5×5 k-mesh) on 4 vCPUs (AMD EPYC).", "Our DFT code, r²SCAN single point with band energies, 3 runs (14 atoms): from 8 s (3×3×3 k-mesh, bands at 2 k-points) to 14 s (3×3×3 k-mesh, bands at 22 k-points) on 4 vCPUs (AMD EPYC), summing to 35 s.", "Our DFT code, HSE06 single point (14 atoms, 3×3×3 k-mesh): 29 s on 16 vCPUs (AMD EPYC).", "Our DFT code, r²SCAN DFPT Γ-point phonons, permittivity and Born charges with their ground state (14 atoms, 4×4×4 k-mesh, further k-points of its own for the field's response): 64 s on 16 vCPUs (AMD EPYC).", "pydefect, finite-size charge corrections, 18 runs: 2 to 4 s each on 4 vCPUs, summing to 41 s.", "Its runs, timed or not, include those on the perfect crystal, and the semilocal search for the defect's structures."]}}